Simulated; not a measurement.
{"formula": "Y2Ir5GeB2", "space_group": "P4/mbm", "property": "optical response and colour of a metal", "method": {"name": "r²SCAN", "program": "dft", "known_error": "In our tests on 21 metals, its reflectance near 633 nm missed the measured one by 4 percentage points in the median, but by 19 to 28 in copper, TiN and AuAl₂, and in an earlier test by 38 in VN."}, "notes": ["The spectrum is that of independent particles, without local fields or spin–orbit coupling. The free electrons' damping isn't calculated, but taken as 0.1 eV. The transitions between bands are smeared by 0.1 eV, and their lifetimes, which would smooth peaks and dips, are left out.", "A reflectance is a flat surface's at normal incidence, and the colour is that of its mirror reflection in daylight. They and ε are means over polarisations. The film is free-standing and has that mean ε, and the sunlight is AM1.5G. The sphere is far smaller than the wavelength, and a value for a range is a mean over photon energy.", "The lowest plasmon is taken as the first energy at which ε₁ rises through zero with an ε₂ under 2, or under 5 if that zero is sharp. The strongest peak of energy loss can lie far higher. Over 8 eV ε₁ often grazes zero, so the plasmon can be many eV wide, and another zero could have counted. Its energy hasn't been tested against measurement."], "structure": {"cell": {"a": 9.42, "c": 3.242}, "sites": [["Y", "4g", 0.1766, 0.6766, 0], ["Ir", "2c", 0, 0.5, 0.5], ["Ir", "8j", 0.069, 0.2185, 0.5], ["Ge", "2a", 0, 0, 0], ["B", "4g", 0.3784, 0.8784, 0]], "relaxed_in": "r²SCAN", "starting_structure": "a calculated one from the Alexandria database"}, "values": {"unscreened_plasma_energy_of_free_electrons_eV": 3.39, "least_unscreened_plasma_energy_over_polarisations_eV": 1.93, "polarisation_of_plasmon_and_onset": "along c", "lowest_plasmon_eV": 19.68, "interband_onset_eV": null, "reflectance_percent": {"450 nm": 48, "550 nm": 49, "633 nm": 47, "650 nm": 47}, "permittivity_at_633_nm": {"ε1": 8.6, "ε2": 18}, "interband_ε2": {"0.5 eV": 45, "0.75 eV": 27, "1 eV": 25, "1.25 eV": 22, "1.5 eV": 20, "2 eV": 18, "3 eV": 16, "5 eV": 11}, "colour_CIELAB": {"L*": 75, "a*": -1, "b*": 0, "C*": 1}, "sunlight_absorbed_by_an_opaque_piece_percent": 47, "daylight_through_a_10_nm_film_percent": 23, "width_of_hyperbolic_range_eV": 0.0, "absorption_of_a_small_sphere_in_water_um2_per_um3": {"400 to 700 nm": 12, "700 to 1350 nm": 5.0}, "mean_interband_ε2_from_800_to_2500_nm": 26}, "ground_state": {"method": "r²SCAN", "program": "dft", "energy_above_hull_meV_per_atom": 78, "magnetic_order": "none"}, "notes_on_the_results": {"notes": ["The free electrons' plasma energy is 3.39 eV (1.9 across c and 5.2 along c). The plasmon is given for light polarised along c, where the crystal conducts best. That polarisation's ε₁ first rises through zero at 1.66 eV, but with an ε₂ of 13 that is too damped to count as a plasmon. The lowest zero that is sharp, or has little loss, is the plasmon at 19.68 eV.", "For light polarised along c, the ε₂ of the transitions between bands is already over 1 at 0.3 eV, the lowest energy that is looked at, so no onset is given. A clear window, in which it stays under 1 just above the plasmon, is looked for only where the plasmon lies under 5 eV.", "At 633 nm, depending on the polarisation, it reflects 49% across c and 42% along c, a contrast of 7 points.", "The absorption of a small sphere of it in water has no strong, clear peak between 0.5 and 5 eV, but rises to 37 μm² per μm³ by 5 eV. The sphere's plasmon needs ε₁ near −3.5 and a small ε₂.", "From 0.3 eV, the lowest energy that is looked at, to 1.65 eV, ε₁ is negative for one polarisation and positive for another, and that is the widest of several such stretches. But to count as hyperbolic it has to be larger in size than ε₂ in both, and no such range is 0.05 eV wide. Within that stretch it comes nearest at 0.87 eV, where ε is 17 + 22i across c and −26 + 34i along c."]}, "run_times": {"this_property": ["r²SCAN single point with independent-particle optics (20 atoms, 224 k-points, 112-point k-mesh for the optics, 292 bands, k·p interpolation between the k-points): 7.0 min on 4 vCPUs (Intel Xeon)."]}}